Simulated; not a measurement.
{"formula": "C14H14CoN8O2", "space_group": "P2_1/c", "property": "refractive index and optical absorption", "method": {"name": "r²SCAN+rVV10 by independent particles, moved to HSE06's gap, without excitons, local fields, phonons or spin–orbit coupling", "program": "dft", "known_error": "We have no test on magnets, and in our tests on 54 other crystals with direct gaps over 1.2 eV, it missed the refractive index measured below the gap by 3% on average."}, "notes": ["The onsets share the error of HSE06's gap. In our tests on 44 magnetic insulators of 3d metals, HSE06 missed the measured gap, mostly an edge of absorption, by 0.7 eV on average, and was usually too wide.", "Coordinates of k are in the reciprocal axes of the conventional cell.", "The remaining notes are on the crystal's structure and ground state.", "r²SCAN makes azides too stable beside N₂. So an azide can seem stable though the real one would release energy by giving off N₂.", "Without a U, the gap in r²SCAN+rVV10 of a compound with moments on an open d shell can be several times too narrow.", "r²SCAN+rVV10 can choose the wrong magnetic order, or give one to a crystal that really has none."], "caution": "Some of these results are doubtful; see the notes after them.", "structure": {"cell": {"a": 11.478, "b": 8.32, "c": 7.804, "beta": 94.16}, "sites": [["Co", "2a", 0, 0, 0], ["C", "4e", 0.1237, 0.1761, 0.5202], ["C", "4e", 0.2035, 0.0583, 0.4837], ["C", "4e", 0.2436, 0.1242, 0.9321], ["C", "4e", 0.3069, 0.1028, 0.4143], ["C", "4e", 0.328, 0.2336, 0.8914], ["C", "4e", 0.3732, 0.6921, 0.909], ["C", "4e", 0.3929, 0.52, 0.8626], ["O", "4e", 0.4757, 0.021, 0.2831], ["N", "4e", 0.0552, 0.6008, 0.2771], ["N", "4e", 0.0813, 0.7223, 0.215], ["N", "4e", 0.1107, 0.661, 0.6445], ["N", "4e", 0.1412, 0.1677, 0.9915], ["H", "4e", 0.0423, 0.1434, 0.5729], ["H", "4e", 0.1831, 0.5664, 0.0057], ["H", "4e", 0.2561, -0.0037, 0.915], ["H", "4e", 0.2906, 0.7325, 0.8443], ["H", "4e", 0.3651, 0.7044, 0.047], ["H", "4e", 0.4078, 0.1917, 0.84], ["H", "4e", 0.4442, 0.7333, 0.3692]], "relaxed_in": "r²SCAN+rVV10", "starting_structure": "a measured one from the Crystallography Open Database"}, "values": {"refractive_index_at_long_wavelengths": 1.85, "electronic_permittivity": 3.42, "refractive_index_at_589_nm": 1.93, "refractive_index_at_589_nm_by_polarisation": {"at 39° from c": 1.63, "at 35° from a": 1.99, "along b": 2.12}, "birefringence_at_long_wavelengths": 0.436, "birefringence_at_589_nm": 0.492, "abbe_number": null, "onset_of_direct_absorption_at_1_per_μm_eV": 2.73, "onset_above_band_gap_eV": 0.08, "onset_of_direct_absorption_at_10_per_μm_eV": 3.17, "direct_absorption_at_589_nm_per_μm": 0, "efficiency_of_an_ideal_solar_cell_0.5_μm_thick_by_direct_absorption_percent": 7.6}, "ground_state": {"method": "r²SCAN+rVV10", "program": "dft", "energy_above_hull_meV_per_atom": 288, "magnetic_order": "antiferromagnetic"}, "notes_on_the_results": {"notes": ["Every transition is moved up by 1.51 eV, which makes the least direct gap 2.65 eV, as in HSE06. That is also its band gap.", "The transition across r²SCAN+rVV10's least direct gap, at the zone-boundary point k = (0.5, 0, 0), is forbidden or nearly so: its Kane energy 2|p|²/m is under 0.01 eV. The first transition at that point whose mean Kane energy is 1 eV or more lies 3.01 eV higher.", "Some polarisation reaches 1 per μm at 2.70 eV, and at 3.00 eV all of them do, a spread of 0.30 eV. The first polarisation lies along b and the last at 41° from c, 90° apart.", "Up to 10 eV, the mean ε₂, smoothed by 0.1 eV, has 5 peaks, of which the lowest in energy and the most prominent are 1.9 at 3.3 eV, 3.9 at 6.2 eV, 3.3 at 7.2 eV and 4.9 at 7.8 eV.", "The mean index rises by 0.0900 from 656 to 486 nm, for an Abbe number of 10.3, which doesn't count, since the crystal absorbs at or near those wavelengths.", "Sunlight (AM1.5G) offers 4.5 mA/cm² above the band gap of 2.65 eV, of which a film 500 nm thick on a mirror, with no reflection at its front, absorbs 3.5. With only the radiative loss of a perfect absorber with that gap, a film's efficiency would be 7.6%. That is as uncertain as the absorption near the edge.", "The shift exceeds the gap that it corrects, so the strength of the absorption near the edge is uncertain. Where that absorption is strong, the index is uncertain too, even at long wavelengths. In a magnet one shift for all transitions is crude, and those within an ion's own shell, which colour many such crystals, are missing. Local fields would lower the index and the absorption most for light polarised perpendicular to its layers. In our tests on four layered semiconductors, that index less the one within the layers was 0.2 to 0.6 too high, so a large birefringence may be half the real one, and a small one many times too small or of the wrong sign."]}, "run_times": {"this_property": ["HSE06 single point with band energies (78 atoms, 12 k-points, bands at 7 k-points, spin-polarised): 2.0 min on 32 vCPUs (AMD EPYC).", "r²SCAN+rVV10 single point with independent-particle optics (78 atoms, 60 k-points, 332 bands, k·p interpolation between the k-points, spin-polarised): 4.0 min on 16 vCPUs (AMD EPYC).", "r²SCAN+rVV10 single point with independent-particle optics (78 atoms, 60 k-points, 1 k-point for the optics, 103 empty bands, spin-polarised): 5.1 min on 16 vCPUs (AMD EPYC).", "Together these used 3.5 vCPU-hours."]}}